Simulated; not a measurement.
{"formula": "Co2IO6", "space_group": "P2/m", "property": "relaxed structure and formation energy", "method": {"name": "r²SCAN+U (U = 2.3 eV on Co)", "program": "our DFT code", "known_error": "On oxides and halides with a U in our tests, it missed measured formation enthalpies by 0.03 eV per atom and volumes by 1% on average. Its competing phases and elements may have used any of our builds. Put on one zero, their energies agreed within 0.13 meV per atom in nine of ten, but about one magnetic run in fifty ended in another state."}, "notes": ["A learned potential took the relaxation's first steps, and DFT finished it. No distortion of lower symmetry was looked for, except any that an order of spins or orbitals brings, so the crystal may be unstable against one.", "The values with spin–orbit coupling rest on a further run, with no atom moved and the spins started along c. All the others leave it out. In our tests on six compounds, our DFT code and VASP differed by 0.01 eV per atom on average in the coupling's effect on the formation energy.", "The hull is built from a list of measured and predicted phases of these elements, in the same method. Most of those were relaxed by a learned potential and then loosely by DFT, which in a few left the potential's cell as it was.", "The energies of the metals with a U, and of O₂, F₂ and Cl₂, each have a shift that is fitted to measured formation enthalpies.", "A label such as Co1 counts that element's sites, in the structure's order.", "The formation energy is relative to Co's fitted energy, solid I₂ and O₂'s fitted energy.", "Our list of phases has no other structure of this formula, so none was compared.", "In our tests on oxides, the gap in r²SCAN with a U missed measured ones by 0.5 eV on average, and was about as often too wide as too narrow.", "r²SCAN+U can choose the wrong magnetic order, or give one to a crystal that really has none.", "With a U, an order of the d orbitals can distort a crystal far more than it really does."], "caution": "Some of these results are doubtful; see the notes after them.", "structure": {"cell": {"a": 4.777, "b": 8.407, "c": 5.133, "beta": 91.02}, "sites": [["Co", "2i", 0, 0.1932, 0], ["Co", "2l", 0.5, 0.3055, 0.5], ["I", "1c", 0, 0, 0.5], ["I", "1e", 0.5, 0.5, 0], ["O", "2m", 0.1941, 0, 0.8144], ["O", "2n", 0.3001, 0.5, 0.3115], ["O", "4o", 0.2262, 0.163, 0.3531], ["O", "4o", 0.2802, 0.3406, 0.8324]], "relaxed_in": "r²SCAN+U (U = 2.3 eV on Co)", "before_relaxation": {"source": "a calculated one from the Alexandria database", "space_group": "Pnnm", "cell": {"a": 4.781, "b": 5.191, "c": 8.445}, "sites": [["Co", "4e", 0, 0, 0.1895], ["I", "2c", 0, 0.5, 0], ["O", "4g", 0.1999, 0.1848, 0], ["O", "8h", 0.2225, 0.6607, 0.1636]]}}, "values": {"formation_energy_eV_per_atom": -0.806, "energy_above_hull_meV_per_atom": 25, "band_gap_eV": 0.91, "gap_is_direct": false, "least_direct_gap_eV": 0.92, "density_g_per_cm3": 5.49, "volume_Å3_per_atom": 11.45, "magnetic_order": "antiferromagnetic", "kind_of_order_is_decided_in_this_method": false, "net_moment_μB_per_formula_unit": 0.0, "formation_energy_with_spin_orbit_eV_per_atom": -0.796, "band_gap_with_spin_orbit_eV": 0.89, "dimensions_of_bonding": 3, "is_polar": false, "nearest_neighbours_Å": {"I–O": 1.85, "Co–O": 1.92}, "neighbours": {"Co1": "6 O (2 at 2.03 and 4 at 2.11 Å) [CoO₆ octahedron, angles 75 to 105°]", "Co2": "6 O (2 at 1.92, 2 at 2.04 and 2 at 2.12 Å) [CoO₆ octahedron, uneven bonds, angles 75 to 103°]", "I1 and I2": "6 O at 1.85 to 1.91 Å [IO₆ octahedron, angles 84 to 96°]", "O1, O2, O3 and O4": "1 I at 1.85 to 1.91 Å and 2 Co at 1.92 to 2.12 Å"}, "shortest_distances_of_other_pairs_Å": {"Co–Co": 3.25}, "lowest_mixture_of_other_formulas": [{"formula": "Co(IO3)2", "space_group": "P2_1", "share_of_atoms": 0.5, "formation_energy_eV_per_atom": -0.644, "structure_is_from": "the Materials Project"}, {"formula": "Co3O4", "space_group": "Fd-3m", "share_of_atoms": 0.389, "formation_energy_eV_per_atom": -1.309, "structure_is_from": "the Materials Project"}, {"formula": "O2", "share_of_atoms": 0.111}], "energy_above_that_mixture_meV_per_atom": 25}, "notes_on_the_results": {"notes": ["The crystal's relaxation began in space group Pnnm with 18 atoms in the primitive cell, and didn't keep that symmetry.", "Through its 6 O, each Co shares edges with 1 Co and 2 I, and corners with 4 Co (Co–O–Co 127 to 128°) and 2 I. Through its 6 O, each I shares edges with 4 Co, and corners with 4 Co.", "Occupations of the d shells' natural orbitals, out of 1 for each spin, with U = 2.3 eV on Co: Co1, majority 1.00, 0.99 × 2, 0.98, 0.97 and minority 0.99, 0.98, 0.13, 0.12, 0.05; Co2, majority 1.00 × 3, 0.99 × 2 and minority 0.99, 0.35, 0.31, 0.14 × 2.", "The electrons with a U may settle in several states, and this is the lowest that a search found in this cell. The orbitals with a U have less symmetry than the starting structure, and the atoms were free to follow.", "The band gap is indirect, from the zone-boundary point k = (0, 0.5, 0) to the zone-boundary point k = (0.5, 0, −0.5). The least direct gap lies at a point near k = (0.41, 0, −0.46). Here k is in the reciprocal axes of the conventional cell."]}, "run_times": {"relaxation_and_ground_state": ["The learned potential PET-OMat, first guess at the structure, which DFT may not use (18 atoms): 12 s on 4 vCPUs (AMD EPYC).", "Our DFT code, r²SCAN+U single point, 31 runs (18 atoms): from 13 s (90 k-points, light settings) to 62 s (90 k-points, spin-polarised, light settings) on 4 vCPUs (Intel Xeon), summing to 19 min.", "Our DFT code, r²SCAN+U single point, 46 runs (spin-polarised): from 7 s (18 atoms, 90 k-points, light settings) to 1.7 min (36 atoms, 96 k-points) on 16 vCPUs, summing to 25 min.", "Our DFT code, r²SCAN+U search for the lowest filling of the orbitals, 3 runs (18 atoms, spin-polarised, light settings): from 41 s to 4.5 min (both of those: 12 k-points) on 4 vCPUs (Intel Xeon), summing to 6.8 min.", "Our DFT code, r²SCAN+U relaxation, 10 runs: from 15 s (18 atoms, 180 k-points, spin-polarised, 2 steps) to 2.9 min (36 atoms, 54 k-points, spin-polarised, 12 steps) on 16 vCPUs, summing to 11 min.", "Our DFT code, r²SCAN+U single point, 4 runs (spin-polarised, light settings): from 2.3 min (36 atoms, 48 k-points) to 4.7 min (18 atoms, 90 k-points) on 16 vCPUs, summing to 15 min.", "Our DFT code, r²SCAN+U single point with band energies, 4 runs (18 atoms, spin-polarised): from 25 s (60 k-points, bands at 15 k-points) to 76 s (192 k-points, bands at 202 k-points) on 16 vCPUs (Intel Xeon), summing to 3.7 min.", "Our DFT code, r²SCAN+U+SOC single point with band energies (18 atoms, 60 k-points, bands at 15 k-points): 53 s on 16 vCPUs (Intel Xeon).", "Together these used 17 vCPU-hours."]}}